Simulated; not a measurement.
{"formula": "EuGeS3", "space_group": "P-1", "property": "refractive index and optical absorption", "method": {"name": "r²SCAN+rVV10 by independent particles, moved to HSE06's gap, without excitons, local fields, phonons or spin–orbit coupling", "program": "dft", "known_error": "We have no test on magnets, and in our tests on 54 other crystals with direct gaps over 1.2 eV, it missed the refractive index measured below the gap by 3% on average."}, "notes": ["The onsets share the error of HSE06's gap. In our tests on three rock-salt chalcogenides of divalent europium, HSE06's gap was 1 to 1.5 eV narrower than the measured one, and we have no test on its other compounds.", "Coordinates of k are in the reciprocal axes of the conventional cell.", "The remaining notes are on the crystal's structure and ground state.", "r²SCAN can make the volume of a compound of divalent Eu 5% too small.", "r²SCAN puts europium's filled 4f states too high, so the real gap may be much wider than r²SCAN's.", "r²SCAN+rVV10 can choose the wrong magnetic order, or give one to a crystal that really has none."], "caution": "Some of these results are doubtful; see the notes after them.", "structure": {"cell": {"a": 8.329, "b": 8.383, "c": 11.667, "alpha": 69.24, "beta": 80.62, "gamma": 75.88}, "sites": [["Eu", "2i", 0.0727, 0.454, 0.3115], ["Eu", "2i", 0.2537, 0.2396, 0.0007], ["Eu", "2i", 0.3944, 0.7654, 0.3648], ["Ge", "2i", 0.0574, 0.0186, 0.6839], ["Ge", "2i", 0.2707, 0.7801, 0.9699], ["Ge", "2i", 0.411, 0.6602, 0.6954], ["S", "2i", 0.0467, 0.7162, 0.4275], ["S", "2i", 0.108, 0.5941, 0.039], ["S", "2i", 0.141, 0.0438, 0.8523], ["S", "2i", 0.1441, 0.1259, 0.2683], ["S", "2i", 0.2749, 0.451, 0.7356], ["S", "2i", 0.2925, 0.9268, 0.5782], ["S", "2i", 0.3752, 0.3905, 0.4315], ["S", "2i", 0.3814, 0.8452, 0.1003], ["S", "2i", 0.4996, 0.6835, 0.86]], "relaxed_in": "r²SCAN+rVV10", "starting_structure": "a calculated one from the Materials Project"}, "values": {"refractive_index_at_long_wavelengths": 2.47, "electronic_permittivity": 6.08, "refractive_index_at_589_nm": 2.98, "refractive_index_at_589_nm_by_polarisation": {"at 41° from b": 2.82, "at 37° from a": 3.0, "at 28° from c": 3.12}, "birefringence_at_long_wavelengths": 0.066, "birefringence_at_589_nm": 0.299, "abbe_number": null, "onset_of_direct_absorption_at_1_per_μm_eV": 1.88, "onset_above_band_gap_eV": 0.04, "onset_of_direct_absorption_at_10_per_μm_eV": 1.98, "direct_absorption_at_589_nm_per_μm": 23, "efficiency_of_an_ideal_solar_cell_0.5_μm_thick_by_direct_absorption_percent": 24.4}, "ground_state": {"method": "r²SCAN+rVV10", "program": "dft", "energy_above_hull_meV_per_atom": 6, "magnetic_order": "ferromagnetic", "kind_of_order_is_decided_in_this_method": false}, "notes_on_the_results": {"notes": ["Every transition is moved up by 1.53 eV, which makes the least direct gap 1.88 eV, as in HSE06. The band gap in HSE06 is 1.84 eV, and without phonons nothing is absorbed between the two.", "The transition across r²SCAN+rVV10's least direct gap, at the zone-boundary point k = (0.5, 0.5, 0.5), is weak: its Kane energy 2|p|²/m is 0.04 eV, as a mean over polarisations. That is summed over the 2 transitions within about 0.03 eV of the lowest. The first transition at that point whose mean Kane energy is 1 eV or more lies 2.72 eV higher. But absorption is strong just above that gap, so the transition across the least direct gap doesn't describe the edge.", "The polarisations' onsets lie close together: their spread, from where one reaches 1 per μm to where all do, is 0.04 eV.", "Up to 9 eV, the mean ε₂, smoothed by 0.1 eV, has peaks of 5.7 at 2.2 eV, 1.1 at 3.7 eV and 8.1 at 7.6 eV.", "Light of 589 nm lies above the direct gap, so the index there is the real part of a complex one, which we haven't tested and which can change fast with the wavelength. The mean index doesn't rise from 656 nm to 486, where it is 3.22 and 1.99, so it has no Abbe number.", "Sunlight (AM1.5G) offers 18.5 mA/cm² above the band gap of 1.84 eV, of which a film 500 nm thick on a mirror, with no reflection at its front, absorbs 17.2. With only the radiative loss of a perfect absorber with that gap, a film's efficiency would be 24.4%. That is as uncertain as the absorption near the edge.", "The shift exceeds the gap that it corrects, so the strength of the absorption near the edge is uncertain. Where that absorption is strong, the index is uncertain too, even at long wavelengths. In a magnet one shift for all transitions is crude, and those within an ion's own shell, which colour many such crystals, are missing. r²SCAN+rVV10 misplaces the f levels of Eu, so the transitions from or to them are unreliable.", "The remaining notes are on the crystal's structure and ground state.", "The magnetic order is undecided, since the lowest states are too close to rank with confidence.", "The gap depends on the order: in r²SCAN+rVV10 and on the same k-points, another state, with opposed spins and no net moment, has a gap that is 0.05 eV wider."]}, "run_times": {"this_property": ["HSE06 single point with band energies (30 atoms, 12 k-points, bands at 8 k-points, spin-polarised): 95 s on 32 vCPUs (AMD EPYC).", "r²SCAN+rVV10 single point with independent-particle optics (30 atoms, 60 k-points, 374 bands, k·p interpolation between the k-points, spin-polarised): 5.5 min on 16 vCPUs (AMD EPYC).", "r²SCAN+rVV10 single point with independent-particle optics (30 atoms, 60 k-points, 1 k-point for the optics, 110 empty bands, spin-polarised): 3.2 min on 16 vCPUs (AMD EPYC).", "Together these used 3.2 vCPU-hours."]}}